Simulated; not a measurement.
{"material": "amorphous SiO₂/largely crystalline HfO₂ with an oxide layer of 75% Be and 25% In", "family": "dipole layers between amorphous silica and largely crystalline hafnia", "design": {"dopant": "In", "codopant": "Be", "share": 75}, "added_cations_1e14_per_cm2": {"Be": 5.44, "In": 1.81}, "method": "Learned potentials made this structure. NEP89 quenched the two films, and PET-MAD relaxed them, and then, with every mass set to 25 u, melted the middle of the stack at 5000 K, held it at 3200 K for 4.5 ps, cooled it to 1400 K in 9 ps and then to 100 K, and relaxed it. r²SCAN at 500 eV (PAW, Γ point, dipole correction) then relaxed it for up to 12 steps, towards 0.12 eV/Å. Atoms tagged 0 stayed where the potentials put them, and those tagged 2 moved as one body. The undoped stacks' and crystalline oxides' values were calculated beforehand in the DFT code, with the same PAW files. A threshold shift is the vacuum step of a blank, which is the same stack with a layer of HfO₂, less this stack's.", "check_against_measurements": "This method missed its check: for six elements, differences between mean shifts were 0.32 V off, where 0.25 was allowed and predicting no change gives 0.44. That supports a large change's direction, and not its size. The other quantities are unchecked. No measured shift was compared for Be. No measured shift was compared for In.", "limits": "There is no silicon channel, gate metal or fixed charge, and the layer was put at the interface by hand. The potentials have no explicit long-range electrostatics. PET-MAD's energies favour large dipoles more than r²SCAN's do, so it probably exaggerates differences between layers. The slab's free faces can set its gap. The melt's height is fixed by an assumed volume for each oxide, which the added thickness mostly repeats.", "note": "This is one small glass. Its step scatters from glass to glass by 0.6 to 1.2 V, depending on the layer, so only the mean of many is a prediction. A state's shares are as the DFT code divides it among the atoms, and another division would give other shares.", "zero_of_the_shifts": "The blank only adds HfO₂ to HfO₂, which should shift nothing, yet its vacuum step lies 0.26 ± 0.05 V from that of the stack with no layer, for an unknown cause. So the zero of these shifts is unsure by about that much, and those from the blank were mostly more negative than the measured ones.", "threshold_shift_of_all_cells_V": {"mean": 0.143, "standard_error": 0.076, "cells": 128, "mean_from_the_stack_with_no_layer": 0.407}, "r2SCAN": {"vacuum_step_hafnia_less_silica_eV": -1.683, "slab_gap_eV": 4.03, "highest_filled_state_shares": {"Si": 0.0, "O": 0.94, "Hf": 0.03, "Be": 0.01, "In": 0.02}, "lowest_empty_state_shares": {"Si": 0.02, "O": 0.52, "Hf": 0.07, "Be": 0.04, "In": 0.36}, "threshold_shift_V": 0.056, "largest_force_left_eV_per_angstrom": 0.052, "dopants": {"Be": {"effective_coordination_number": 3.04, "oxygen_bond_angstrom": 1.559, "share_of_its_oxygens_on_Si": 0.54, "share_of_its_oxygens_on_Hf": 0.54}, "In": {"effective_coordination_number": 4.79, "oxygen_bond_angstrom": 2.124, "share_of_its_oxygens_on_Si": 0.2, "share_of_its_oxygens_on_Hf": 0.8}}, "Si_O_Si_bridges": 43, "oxygens_on_one_Si": 10, "O_O_bonds": 0}, "structure_from_the_learned_potentials": {"cell_angstrom": [10.5, 10.5, 28.0], "elements": "Si Si O O Si O O Si O Si Si Si O O O O Si Si O O O O Si O O O O O Si O Si O O O O O Si O Si O Si O O O O O O O O O Si O Si Si Si Si O Si O O O O O Si Si O O O O O O Si O O O O O O Hf O O O O O Hf O O Hf O Hf O O Hf O O O Hf Hf O Hf Hf O O Hf O O O O Hf Hf O Hf Hf Hf O O O O Hf O O O O O O O Hf O Hf Hf O O Hf O O O O Hf Hf Hf O Hf O O O Be Be O O O In O Be O O Be In O O Be Be", "tags": "10011110111001011101001010100101101010011100011111101000111000010011101011221221211222222111112112122221121222212121111222111111212221212121112211111111111111111", "positions_angstrom": [[8.031, 2.47, 11.378], [10.06, 7.42, 6.312], [2.42, 7.739, 7.451], [3.541, 8.102, 9.782], [9.852, 9.308, 14.321], [0.584, 3.383, 9.475], [6.091, 5.76, 9.984], [6.4, 3.985, 6.859], [6.512, 8.495, 15.082], [2.654, 1.645, 11.996], [5.667, 9.252, 12.057], [7.18, 6.887, 6.006], [9.618, 8.591, 7.364], [2.0, 0.532, 12.914], [2.889, 2.609, 8.375], [0.741, 9.77, 10.19], [0.481, 3.586, 11.073], [7.376, 4.822, 9.586], [6.654, 5.325, 5.916], [0.47, 5.179, 11.299], [2.307, 5.9, 5.655], [6.117, 7.909, 5.276], [4.888, 5.25, 10.957], [0.992, 3.598, 6.849], [4.102, 4.167, 10.047], [8.722, 7.001, 5.447], [9.907, 7.613, 10.854], [6.251, 1.048, 8.423], [8.091, 9.01, 7.729], [7.121, 2.432, 12.742], [3.432, 8.661, 8.301], [2.607, 1.06, 10.466], [6.06, 10.336, 13.191], [0.709, 1.144, 8.296], [7.191, 3.481, 10.459], [4.889, 4.062, 7.428], [9.625, 6.096, 11.303], [2.571, 5.163, 8.13], [4.986, 8.916, 5.901], [1.766, 7.933, 11.808], [1.702, 0.273, 9.34], [10.229, 9.336, 12.737], [0.806, 8.001, 5.408], [0.138, 6.085, 7.073], [6.625, 2.439, 6.278], [6.822, 5.998, 14.292], [7.909, 1.06, 10.628], [6.502, 7.928, 12.414], [9.571, 2.901, 11.601], [8.702, 5.554, 10.078], [3.286, 7.822, 11.345], [2.778, 10.134, 8.294], [0.413, 8.741, 11.407], [1.266, 2.675, 8.184], [3.678, 4.028, 8.495], [6.469, 0.862, 6.798], [3.885, 6.344, 11.565], [6.859, 10.046, 14.57], [5.775, 10.018, 10.625], [7.447, 4.266, 8.058], [7.717, 10.283, 6.742], [4.834, 8.659, 7.507], [3.55, 8.438, 5.214], [6.903, 0.207, 9.7], [1.484, 5.181, 6.904], [7.299, 7.582, 7.492], [4.132, 2.097, 12.708], [7.849, 9.491, 9.219], [7.716, 9.783, 17.2], [5.354, 0.035, 5.873], [4.093, 8.9, 12.222], [2.321, 7.546, 5.836], [2.622, 6.106, 17.028], [2.593, 9.664, 17.078], [3.618, 4.409, 22.735], [6.063, 7.903, 22.783], [10.174, 2.31, 16.663], [6.383, 6.151, 20.97], [7.5, 0.904, 21.25], [0.154, 6.521, 17.828], [3.662, 6.148, 20.774], [9.075, 5.93, 12.813], [2.494, 4.527, 19.141], [8.917, 9.651, 20.774], [7.5, 4.402, 21.256], [8.871, 7.904, 22.731], [3.617, 0.904, 22.726], [2.251, 7.9, 21.252], [6.058, 0.899, 22.775], [1.213, 4.632, 17.394], [6.266, 0.848, 15.384], [9.62, 7.783, 14.893], [9.053, 9.8, 18.675], [5.796, 3.482, 14.45], [8.864, 0.906, 22.727], [7.983, 5.858, 16.846], [8.917, 5.837, 14.776], [10.165, 6.151, 22.36], [2.584, 7.885, 19.131], [2.252, 4.403, 21.257], [4.916, 9.649, 22.354], [6.382, 2.654, 20.968], [1.137, 9.652, 20.972], [6.37, 4.364, 17.388], [2.158, 2.808, 17.327], [6.062, 4.398, 22.786], [5.431, 4.514, 12.31], [8.91, 2.657, 20.774], [4.914, 6.15, 22.362], [2.248, 0.903, 21.255], [3.661, 2.659, 20.776], [8.971, 6.001, 18.633], [7.503, 7.901, 21.256], [3.686, 2.674, 18.647], [1.132, 6.151, 20.965], [10.276, 0.991, 18.796], [0.079, 9.415, 17.553], [5.432, 6.198, 17.08], [9.099, 2.573, 18.544], [8.869, 4.409, 22.732], [3.664, 9.649, 20.77], [1.131, 2.652, 20.965], [2.45, 0.873, 19.015], [4.982, 4.364, 18.82], [4.959, 0.98, 18.916], [10.188, 4.256, 18.696], [1.218, 0.807, 17.174], [7.963, 7.851, 18.929], [10.164, 9.651, 22.361], [3.93, 6.192, 18.638], [0.813, 7.899, 22.782], [0.807, 0.903, 22.784], [4.913, 2.652, 22.361], [7.733, 0.933, 19.137], [0.812, 4.399, 22.782], [7.628, 4.433, 19.068], [3.62, 7.902, 22.724], [3.851, 9.666, 18.659], [10.162, 2.652, 22.359], [6.423, 8.037, 17.302], [4.976, 2.646, 16.942], [6.383, 0.923, 17.499], [6.387, 9.65, 20.962], [8.91, 6.154, 20.774], [2.526, 1.185, 15.406], [7.311, 2.964, 14.2], [6.571, 7.456, 13.852], [1.726, 2.995, 11.918], [0.028, 4.758, 15.67], [5.243, 9.667, 17.156], [4.369, 1.896, 14.978], [5.116, 7.917, 18.88], [5.495, 2.963, 12.717], [7.54, 2.65, 17.225], [8.458, 10.165, 14.429], [9.757, 3.362, 15.616], [1.484, 7.942, 17.263], [0.533, 10.172, 15.077], [8.504, 3.682, 14.77], [1.719, 0.388, 14.357], [5.949, 4.898, 13.742]]}, "structure_after_r2SCAN": {"cell_angstrom": [10.5, 10.5, 28.0], "elements": "Si Si O O Si O O Si O Si Si Si O O O O Si Si O O O O Si O O O O O Si O Si O O O O O Si O Si O Si O O O O O O O O O Si O Si Si Si Si O Si O O O O O Si Si O O O O O O Si O O O O O O Hf O O O O O Hf O O Hf O Hf O O Hf O O O Hf Hf O Hf Hf O O Hf O O O O Hf Hf O Hf Hf Hf O O O O Hf O O O O O O O Hf O Hf Hf O O Hf O O O O Hf Hf Hf O Hf O O O Be Be O O O In O Be O O Be In O O Be Be", "tags": "10011110111001011101001010100101101010011100011111101000111000010011101011221221211222222111112112122221121222212121111222111111212221212121112211111111111111111", "positions_angstrom": [[7.941, 2.495, 11.39], [10.06, 7.42, 6.312], [2.42, 7.739, 7.451], [3.51, 8.083, 9.773], [9.706, 9.451, 14.216], [0.56, 3.392, 9.464], [6.034, 5.795, 9.915], [6.4, 3.985, 6.859], [6.33, 8.694, 14.993], [2.599, 1.684, 11.954], [5.577, 9.322, 11.982], [7.18, 6.887, 6.006], [9.618, 8.591, 7.364], [2.005, 0.55, 12.885], [2.889, 2.609, 8.375], [0.744, 9.781, 10.165], [0.396, 3.6, 11.057], [7.327, 4.843, 9.568], [6.654, 5.325, 5.916], [0.371, 5.188, 11.31], [2.307, 5.9, 5.655], [6.117, 7.909, 5.276], [4.844, 5.309, 10.915], [0.992, 3.598, 6.849], [4.069, 4.185, 10.049], [8.722, 7.001, 5.447], [9.891, 7.639, 10.764], [6.251, 1.048, 8.423], [8.091, 9.01, 7.729], [7.017, 2.498, 12.745], [3.432, 8.661, 8.301], [2.594, 1.088, 10.438], [5.945, 10.463, 13.059], [0.709, 1.144, 8.296], [7.129, 3.51, 10.448], [4.889, 4.062, 7.428], [9.558, 6.148, 11.254], [2.571, 5.163, 8.13], [4.986, 8.916, 5.901], [1.704, 7.948, 11.812], [1.702, 0.28, 9.325], [10.13, 9.402, 12.645], [0.806, 8.001, 5.408], [0.138, 6.085, 7.073], [6.625, 2.439, 6.278], [6.649, 6.159, 14.249], [7.818, 1.067, 10.672], [6.437, 8.027, 12.36], [9.489, 2.914, 11.585], [8.648, 5.585, 10.036], [3.223, 7.848, 11.335], [2.778, 10.134, 8.294], [0.369, 8.763, 11.366], [1.266, 2.675, 8.184], [3.678, 4.028, 8.495], [6.469, 0.862, 6.798], [3.84, 6.376, 11.569], [6.713, 10.233, 14.461], [5.693, 10.001, 10.516], [7.447, 4.266, 8.058], [7.717, 10.283, 6.742], [4.834, 8.659, 7.507], [3.55, 8.438, 5.214], [6.88, 0.203, 9.689], [1.484, 5.181, 6.904], [7.299, 7.582, 7.492], [4.06, 2.209, 12.638], [7.865, 9.512, 9.217], [7.45, 10.039, 17.065], [5.354, 0.035, 5.873], [4.015, 8.953, 12.187], [2.321, 7.546, 5.836], [2.366, 6.367, 16.887], [2.329, 9.908, 16.932], [3.301, 4.673, 22.594], [5.746, 8.167, 22.642], [9.887, 2.474, 16.526], [6.066, 6.415, 20.829], [7.183, 1.167, 21.109], [-0.116, 6.775, 17.7], [3.345, 6.412, 20.633], [8.943, 6.068, 12.74], [2.212, 4.801, 19.014], [8.6, 9.915, 20.632], [7.183, 4.666, 21.115], [8.554, 8.167, 22.59], [3.3, 1.168, 22.584], [1.934, 8.164, 21.111], [5.741, 1.162, 22.634], [0.964, 4.903, 17.288], [6.103, 1.053, 15.242], [9.484, 7.949, 14.843], [8.77, 10.055, 18.546], [5.653, 3.639, 14.419], [8.548, 1.169, 22.586], [7.75, 6.058, 16.724], [8.744, 6.005, 14.697], [9.848, 6.415, 22.218], [2.272, 8.144, 18.982], [1.934, 4.666, 21.116], [4.599, 9.913, 22.213], [6.065, 2.917, 20.827], [0.82, 9.916, 20.831], [6.103, 4.618, 17.237], [1.862, 3.07, 17.228], [5.745, 4.662, 22.645], [5.425, 4.592, 12.249], [8.593, 2.92, 20.633], [4.597, 6.414, 22.221], [1.931, 1.167, 21.114], [3.344, 2.923, 20.635], [8.702, 6.243, 18.504], [7.186, 8.165, 21.115], [3.408, 2.927, 18.512], [0.815, 6.414, 20.824], [9.979, 1.247, 18.703], [-0.177, 9.676, 17.473], [5.178, 6.465, 16.96], [8.81, 2.818, 18.4], [8.552, 4.673, 22.591], [3.347, 9.913, 20.629], [0.814, 2.916, 20.824], [2.154, 1.12, 18.877], [4.691, 4.615, 18.653], [4.665, 1.232, 18.79], [9.897, 4.499, 18.538], [0.94, 1.058, 17.069], [7.676, 8.101, 18.789], [9.847, 9.914, 22.22], [3.655, 6.457, 18.5], [0.496, 8.163, 22.641], [0.49, 1.167, 22.643], [4.596, 2.915, 22.22], [7.432, 1.188, 18.996], [0.495, 4.663, 22.641], [7.332, 4.692, 18.936], [3.304, 8.166, 22.583], [3.559, 9.915, 18.519], [9.845, 2.916, 22.218], [6.156, 8.296, 17.19], [4.693, 2.86, 16.813], [6.101, 1.168, 17.374], [6.07, 9.914, 20.821], [8.594, 6.417, 20.633], [2.275, 1.462, 15.318], [7.144, 3.058, 14.208], [6.417, 7.608, 13.809], [1.63, 3.0, 11.906], [-0.149, 4.933, 15.542], [4.969, 9.922, 17.02], [4.152, 2.078, 14.873], [4.826, 8.182, 18.759], [5.428, 3.048, 12.653], [7.255, 2.901, 17.08], [8.314, 10.313, 14.298], [9.575, 3.547, 15.48], [1.197, 8.195, 17.066], [0.367, 10.325, 14.97], [8.324, 3.87, 14.668], [1.572, 0.543, 14.301], [5.842, 5.021, 13.684]]}, "run_times": ["melt and quench of 2 cells with the learned potential PET-MAD, 64 runs (161 atoms): 4,097 to 6,039 s each on 4 vCPUs (AMD EPYC).", "r²SCAN relaxation, 128 runs (161 atoms): 120 to 942 s each on 16 vCPUs (AMD EPYC, Intel Xeon).", "HSE06 single point, 4 runs (161 atoms): 430 to 622 s each on 16 vCPUs (AMD EPYC)."]}